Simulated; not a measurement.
{"material": "amorphous SiO₂/largely crystalline HfO₂ with an oxide layer of 75% Gd and 25% Be", "family": "dipole layers between amorphous silica and largely crystalline hafnia", "design": {"dopant": "Be", "codopant": "Gd", "share": 75}, "added_cations_1e14_per_cm2": {"Be": 1.81, "Gd": 5.44}, "method": "Learned potentials made this structure. NEP89 quenched the two films, and PET-MAD relaxed them, and then, with every mass set to 25 u, melted the middle of the stack at 5000 K, held it at 3200 K for 4.5 ps, cooled it to 1400 K in 9 ps and then to 100 K, and relaxed it. r²SCAN in VASP at 420 eV (PAW, Γ point, dipole correction) then relaxed it for up to 12 steps, towards 0.12 eV/Å. Atoms tagged 0 stayed where the potentials put them, and those tagged 2 moved as one body. A threshold shift is the vacuum step of a blank, which is the same stack with a layer of HfO₂, less this stack's. The learned potential is poor for open 4f shells, so it melted Y in place of Gd, and only the DFT relaxation tells the two apart. There Gd is trivalent, with its 4f electrons held in the core, so their levels are left out of the gap. Our DFT code has no PAW file of Eu, Gd or Yb with 4f in the core, so VASP calculated these cells. The undoped ones are our DFT code's.", "check_against_measurements": "This method missed its check: for six elements, differences between mean shifts were 0.32 V off, where 0.25 was allowed and predicting no change gives 0.44. That supports a large change's direction, and not its size. The other quantities are unchecked. No measured shift was compared for Be. Measured with Gd alone, in other stacks: about −0.35 V from a cap of unknown dose, though +0.11 V without the gate's silicon overlayer (Caraveo-Frescas et al., Applied Physics Letters, 2012).", "limits": "There is no silicon channel, gate metal or fixed charge, and the layer was put at the interface by hand. The potentials have no explicit long-range electrostatics. PET-MAD's energies favour large dipoles more than r²SCAN's do, so it probably exaggerates differences between layers. The slab's free faces can set its gap. The melt's height is fixed by an assumed volume for each oxide, which the added thickness mostly repeats.", "note": "This is one small glass. Its step scatters from glass to glass by 0.6 to 1.2 V, depending on the layer, so only the mean of many is a prediction. A state's shares are of its weight inside VASP's PAW spheres, and another division would give other shares.", "zero_of_the_shifts": "The blank only adds HfO₂ to HfO₂, which should shift nothing, yet its vacuum step lies 0.26 ± 0.05 V from that of the stack with no layer, for an unknown cause. So the zero of these shifts is unsure by about that much, and those from the blank were mostly more negative than the measured ones.", "threshold_shift_of_all_cells_V": {"mean": -0.339, "standard_error": 0.062, "cells": 125, "mean_from_the_stack_with_no_layer": -0.072}, "r2SCAN": {"vacuum_step_hafnia_less_silica_eV": -0.589, "slab_gap_eV": 4.388, "highest_filled_state_shares": {"O": 0.93, "Si": 0.0, "Hf": 0.04, "Be": 0.0, "Gd": 0.03}, "lowest_empty_state_shares": {"O": 0.32, "Si": 0.18, "Hf": 0.19, "Be": 0.0, "Gd": 0.3}, "threshold_shift_V": -1.029, "largest_force_left_eV_per_angstrom": 1.346, "dopants": {"Be": {"effective_coordination_number": 3.48, "oxygen_bond_angstrom": 1.568, "share_of_its_oxygens_on_Si": 0.17, "share_of_its_oxygens_on_Hf": 0.83}, "Gd": {"effective_coordination_number": 5.2, "oxygen_bond_angstrom": 2.295, "share_of_its_oxygens_on_Si": 0.65, "share_of_its_oxygens_on_Hf": 0.35}}, "Si_O_Si_bridges": 42, "oxygens_on_one_Si": 12, "O_O_bonds": 0}, "structure_from_the_learned_potentials": {"cell_angstrom": [10.5, 10.5, 29.0], "elements": "O O O O O O Si Si O Si Si O Si Si O O O Si O O O O O Si O Si O O O O O O Si O O Si Si Si O Si O O O O Si O O O Si O O Si Si Si O Si O O O Si O Si O O O Si O O O Si O O O Hf O Hf O O Hf O O O O O Hf Hf O O O O O O Hf O Hf O O O O Hf O O O O O O Hf Hf Hf Hf O O Hf O O O Hf Hf O O O Hf O O O Hf Hf Hf O Hf O O O Hf Hf O O Hf O O O O O Hf O O Be O O O Gd Gd O O O O Be O Gd O Gd Gd Gd", "tags": "0100101101011100000011111000011001011101100101010000111000100011111111112112211222121222121121121111222111121211222221222121222221211211121121111111111111111111111", "positions_angstrom": [[6.141, 8.973, 7.436], [10.272, 3.391, 12.224], [9.391, 1.949, 9.196], [10.166, 5.298, 6.39], [0.925, 7.711, 9.974], [6.963, 2.756, 8.549], [8.346, 3.193, 9.263], [2.24, 10.172, 12.703], [1.742, 6.793, 5.618], [4.254, 8.808, 10.67], [8.683, 5.002, 6.996], [8.851, 0.387, 11.388], [8.657, 3.58, 12.285], [4.344, 6.808, 14.376], [5.403, 3.307, 6.591], [3.148, 7.397, 7.795], [1.824, 9.548, 8.119], [3.17, 6.574, 6.39], [3.683, 3.306, 8.569], [4.172, 9.455, 9.185], [5.58, 9.438, 11.46], [9.385, 9.133, 13.538], [9.242, 6.717, 11.057], [3.742, 3.18, 10.186], [4.489, 7.219, 10.443], [0.199, 6.823, 6.14], [8.494, 9.266, 6.712], [4.538, 7.1, 5.662], [6.724, 8.22, 5.141], [4.747, 2.047, 10.686], [4.874, 2.654, 13.582], [7.877, 6.436, 6.775], [0.592, 8.653, 8.706], [2.171, 3.015, 10.686], [10.077, 9.801, 9.19], [9.048, 0.403, 9.724], [0.394, 6.836, 11.244], [6.13, 8.791, 12.908], [7.638, 0.006, 8.95], [7.825, 6.393, 11.738], [4.843, 8.231, 13.705], [3.407, 5.007, 6.642], [8.854, 4.558, 8.57], [1.06, 5.332, 11.126], [5.357, 8.448, 6.079], [7.69, 2.657, 13.197], [4.016, 9.436, 6.421], [6.472, 4.464, 16.366], [8.147, 7.855, 5.93], [7.968, 3.675, 6.311], [6.979, 1.038, 6.603], [7.304, 10.127, 7.424], [3.264, 2.394, 13.621], [5.203, 5.8, 10.068], [6.724, 10.126, 13.595], [4.506, 4.257, 7.557], [0.11, 7.644, 7.542], [5.345, 5.358, 8.471], [7.187, 7.596, 12.613], [3.329, 9.028, 7.87], [9.567, 7.525, 5.162], [6.842, 2.643, 6.939], [7.997, 3.38, 10.818], [0.787, 0.006, 12.032], [3.02, 9.19, 11.644], [9.84, 10.498, 12.778], [4.313, 4.63, 10.74], [1.967, 9.804, 14.255], [6.723, 5.92, 10.646], [1.303, 3.876, 11.754], [0.8, 7.419, 12.634], [3.141, 1.051, 12.704], [10.393, 3.606, 23.857], [3.381, 9.312, 18.63], [8.556, 0.172, 18.077], [10.392, 10.296, 22.332], [5.142, 9.178, 22.045], [6.893, 5.332, 20.161], [5.174, 6.783, 19.796], [5.141, 6.456, 21.845], [5.142, 3.926, 22.035], [6.89, 3.607, 23.855], [3.149, 2.555, 19.6], [8.642, 9.182, 22.039], [5.163, 1.527, 19.702], [6.892, 5.045, 22.326], [10.394, 6.412, 23.797], [10.39, 1.163, 23.809], [6.937, 2.603, 19.957], [1.641, 9.176, 22.04], [10.379, 5.302, 20.15], [3.452, 5.334, 20.175], [1.641, 7.704, 23.429], [10.378, 0.028, 20.083], [3.552, 4.203, 18.438], [8.643, 3.931, 22.043], [9.828, 0.997, 14.106], [3.726, 4.58, 16.469], [0.016, 2.595, 19.605], [6.934, 9.365, 18.498], [5.149, 1.205, 21.848], [8.642, 6.459, 21.843], [3.389, 8.852, 23.859], [5.09, 0.099, 18.315], [8.66, 8.161, 18.241], [1.65, 5.122, 18.262], [6.948, 4.089, 18.4], [1.642, 2.457, 23.434], [8.674, 6.705, 19.718], [5.141, 7.706, 23.432], [0.632, 3.039, 16.726], [5.151, 6.8, 15.839], [10.394, 5.043, 22.326], [3.392, 6.41, 23.801], [1.646, 6.454, 21.843], [10.39, 8.854, 23.856], [3.392, 10.291, 22.331], [10.375, 9.233, 18.363], [6.891, 6.413, 23.8], [6.892, 8.855, 23.858], [8.643, 1.211, 21.848], [1.578, 1.339, 19.761], [1.644, 3.924, 22.039], [8.55, 2.872, 18.048], [3.393, 3.604, 23.856], [3.393, 5.042, 22.326], [8.641, 7.709, 23.428], [5.143, 2.459, 23.43], [3.394, 1.162, 23.8], [8.621, 1.5, 19.623], [1.638, 1.204, 21.851], [6.865, 7.887, 19.936], [3.403, 7.857, 20.019], [6.892, 10.297, 22.333], [10.259, 4.096, 18.204], [1.711, 8.15, 18.15], [5.199, 5.52, 18.245], [8.642, 2.458, 23.434], [1.735, 0.252, 18.027], [6.934, 0.116, 20.17], [6.896, 1.164, 23.808], [2.643, 2.209, 15.075], [10.342, 9.511, 16.286], [1.612, 6.641, 19.695], [5.045, 8.14, 18.07], [5.192, 2.952, 18.268], [5.127, 5.361, 16.617], [3.312, 0.052, 20.224], [6.759, 9.025, 16.429], [8.12, 5.097, 12.769], [6.349, 4.18, 14.277], [1.814, 4.632, 15.424], [2.252, 3.691, 13.118], [0.254, 5.974, 15.622], [2.774, 6.704, 14.662], [8.646, 5.397, 18.185], [5.647, 8.008, 16.609], [10.449, 7.804, 19.912], [8.373, 9.997, 15.291], [4.994, 5.593, 13.57], [0.773, 7.826, 14.702], [1.014, 0.981, 15.776], [6.063, 1.325, 12.155]]}, "structure_after_r2SCAN": {"cell_angstrom": [10.5, 10.5, 29.0], "elements": "O O O O O O Si Si O Si Si O Si Si O O O Si O O O O O Si O Si O O O O O O Si O O Si Si Si O Si O O O O Si O O O Si O O Si Si Si O Si O O O Si O Si O O O Si O O O Si O O O Hf O Hf O O Hf O O O O O Hf Hf O O O O O O Hf O Hf O O O O Hf O O O O O O Hf Hf Hf Hf O O Hf O O O Hf Hf O O O Hf O O O Hf Hf Hf O Hf O O O Hf Hf O O Hf O O O O O Hf O O Be O O O Gd Gd O O O O Be O Gd O Gd Gd Gd", "tags": "0100101101011100000011111000011001011101100101010000111000100011111111112112211222121222121121121111222111121211222221222121222221211211121121111111111111111111111", "positions_angstrom": [[6.141, 8.973, 7.436], [10.292, 3.432, 12.12], [9.391, 1.949, 9.196], [10.166, 5.298, 6.39], [0.924, 7.752, 10.014], [6.963, 2.756, 8.549], [8.346, 3.192, 9.26], [2.183, 10.06, 12.607], [1.742, 6.793, 5.618], [4.274, 8.764, 10.641], [8.683, 5.002, 6.996], [8.811, 0.383, 11.348], [8.686, 3.591, 12.273], [4.276, 6.867, 14.221], [5.403, 3.307, 6.591], [3.148, 7.397, 7.795], [1.824, 9.548, 8.119], [3.17, 6.574, 6.39], [3.683, 3.306, 8.569], [4.172, 9.455, 9.185], [5.62, 9.407, 11.361], [9.335, 9.142, 13.538], [9.228, 6.732, 10.945], [3.752, 3.117, 10.16], [4.498, 7.176, 10.409], [0.199, 6.823, 6.14], [8.494, 9.266, 6.712], [4.538, 7.1, 5.662], [6.724, 8.22, 5.141], [4.712, 1.937, 10.61], [4.907, 2.544, 13.334], [7.877, 6.436, 6.775], [0.592, 8.653, 8.706], [2.158, 2.992, 10.592], [10.077, 9.801, 9.19], [9.056, 0.402, 9.7], [0.367, 6.812, 11.23], [6.149, 8.822, 12.838], [7.638, 0.006, 8.95], [7.837, 6.414, 11.681], [4.822, 8.299, 13.6], [3.407, 5.007, 6.642], [8.854, 4.558, 8.57], [1.089, 5.342, 11.018], [5.357, 8.448, 6.079], [7.746, 2.675, 13.204], [4.016, 9.436, 6.421], [6.5, 4.539, 16.144], [8.147, 7.855, 5.93], [7.968, 3.675, 6.311], [6.979, 1.038, 6.603], [7.304, 10.127, 7.424], [3.304, 2.317, 13.452], [5.212, 5.757, 10.073], [6.742, 10.186, 13.464], [4.506, 4.257, 7.557], [0.11, 7.644, 7.542], [5.345, 5.358, 8.471], [7.187, 7.593, 12.578], [3.329, 9.028, 7.87], [9.567, 7.525, 5.162], [6.842, 2.643, 6.939], [7.964, 3.32, 10.824], [0.732, -0.224, 11.877], [3.03, 9.081, 11.614], [9.837, 10.429, 12.697], [4.371, 4.544, 10.738], [1.9, 9.687, 14.153], [6.741, 5.894, 10.613], [1.327, 3.884, 11.65], [0.628, 7.2, 12.738], [2.95, 1.007, 12.574], [10.371, 3.726, 23.539], [3.36, 9.421, 18.363], [8.448, 0.384, 17.705], [10.369, 10.416, 22.014], [5.12, 9.298, 21.726], [6.876, 5.458, 19.892], [5.149, 6.9, 19.51], [5.119, 6.576, 21.527], [5.12, 4.046, 21.717], [6.867, 3.727, 23.536], [3.19, 2.638, 19.337], [8.619, 9.301, 21.721], [5.198, 1.609, 19.411], [6.869, 5.165, 22.007], [10.372, 6.532, 23.479], [10.367, 1.283, 23.491], [6.996, 2.709, 19.642], [1.618, 9.296, 21.722], [10.35, 5.449, 19.761], [3.46, 5.446, 19.897], [1.618, 7.824, 23.111], [10.341, 0.2, 19.783], [3.596, 4.27, 18.206], [8.62, 4.051, 21.725], [9.92, 1.047, 13.896], [3.823, 4.58, 16.196], [0.08, 2.759, 19.1], [6.901, 9.483, 18.256], [5.127, 1.325, 21.53], [8.619, 6.578, 21.524], [3.366, 8.972, 23.541], [5.057, 0.197, 18.017], [8.665, 8.375, 18.066], [1.75, 5.137, 18.01], [6.968, 4.216, 18.161], [1.619, 2.577, 23.116], [8.66, 6.845, 19.44], [5.119, 7.825, 23.114], [0.618, 3.09, 16.327], [5.162, 6.832, 15.628], [10.371, 5.163, 22.008], [3.37, 6.529, 23.483], [1.624, 6.573, 21.525], [10.368, 8.973, 23.538], [3.369, 10.41, 22.013], [10.424, 9.338, 18.176], [6.868, 6.533, 23.482], [6.87, 8.974, 23.54], [8.62, 1.331, 21.53], [1.55, 1.528, 19.47], [1.621, 4.044, 21.721], [8.597, 3.107, 17.718], [3.37, 3.724, 23.538], [3.37, 5.162, 22.008], [8.618, 7.828, 23.109], [5.121, 2.579, 23.112], [3.372, 1.282, 23.482], [8.692, 1.702, 19.245], [1.615, 1.324, 21.533], [6.826, 8.003, 19.662], [3.368, 7.959, 19.72], [6.87, 10.416, 22.015], [10.248, 4.462, 17.571], [1.696, 8.22, 17.839], [5.199, 5.608, 17.991], [8.62, 2.578, 23.116], [1.72, 0.33, 17.789], [6.909, 0.243, 19.867], [6.874, 1.284, 23.49], [2.796, 2.174, 14.946], [10.309, 9.552, 16.126], [1.608, 6.704, 19.391], [5.021, 8.241, 17.81], [5.231, 3.042, 18.017], [5.177, 5.418, 16.404], [3.304, 0.151, 19.929], [6.764, 9.055, 16.192], [8.162, 5.121, 12.705], [6.243, 4.201, 14.099], [1.924, 4.585, 15.216], [2.296, 3.658, 12.993], [0.207, 5.741, 16.058], [2.709, 6.786, 14.583], [8.526, 5.629, 17.868], [5.656, 8.056, 16.383], [10.482, 7.921, 19.656], [8.327, 10.252, 15.248], [4.85, 5.644, 13.372], [0.627, 7.744, 14.83], [1.05, 1.012, 15.592], [6.28, 1.318, 11.908]]}, "run_times": ["melt and quench of 2 cells with the learned potential PET-MAD, 64 runs (163 atoms): 2,070 to 7,181 s each on 4 vCPUs (AMD EPYC, Intel Xeon).", "r²SCAN relaxation in VASP, 127 runs (163 atoms): 736 to 7,932 s each on 16 vCPUs (AMD EPYC, Intel Xeon).", "HSE06 single point in VASP, 4 runs (163 atoms): 1,262 to 3,246 s each on 16 vCPUs (AMD EPYC)."]}